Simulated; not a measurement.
{"reaction": "Co(CO)2(NO)(CNMe) → Co(CO)2(NO) + CNMe", "what": "Loss of CNMe from dicarbonyl(methyl isocyanide)(nitrosyl)cobalt as a neutral molecule, in the gas", "ligands": {"CO": "carbonyl", "NO": "nitrosyl", "CNMe": "methyl isocyanide"}, "about": "Each species is calculated as one uncharged molecule in vacuum, in its lowest form found, whatever its form in a real solid, liquid or vapour. Molecules are chosen to fill series, and some have never been made.", "series": ["Loss of L from Co(CO)2(NO)L as a neutral molecule, in the gas"], "method": {"program": "The DFT code, in Gaussian basis sets, with all electrons and scalar relativity (X2C).", "structures": "Shapes, conformers and spins were searched with the learned potential OrbMol-v2. The lowest few of each spin were then relaxed in PBE0-D3(BJ), which also gave the harmonic vibrations. That used x2c-TZVPPall on C and H, and the energies' basis on other atoms.", "energies": "Single points on those structures, each with a search for lower electronic states, in x2c-TZVPPall (quadruple zeta from K on) with added diffuse functions, and with no counterpoise correction. Open shells are unrestricted, and so is a singlet where that lowers it. Each species has the spin that is lowest in ωB97M-V, which is the main method. ωB97M(2) is a double hybrid. Its second-order term can fail badly for a partly filled d shell, above all in the first row.", "thermal_terms": "An ideal gas at 1 bar, of rigid rotors with PBE0-D3(BJ)'s unscaled harmonic vibrations. The entropy of modes under about 100 cm⁻¹ is damped by Grimme's formula. Only one conformer counts, so entropies and free energies of floppy molecules are rough. All the methods share these terms, and the spin–orbit shift.", "charges_and_bond_orders": "Intrinsic charges and spin populations come from the DFT code's own form of intrinsic atomic orbitals, and bond orders are Wiberg–Mayer indices in similar orbitals.", "spin_orbit_coupling": "Only degenerate radicals' first-order lowering is counted, from their PBE0 orbitals, or for a free atom from the DFT code's built-in PBE atom."}, "check_against_measurements": "On 25 measured binding enthalpies of neutral ligands (mostly CO on transition metals, and amines and ethers on group 13), ωB97M-V is off by a mean of 13 kJ/mol (12%), and misses the marks that were set beforehand. Its changes between like molecules are 52% off, and 23 of the 27 clear ones have the right sign. The other methods' mean errors are PBE0-D3(BJ) 14% (a miss), r²SCAN-D4 17% (a miss), ωB97M(2) 27% (a miss), CCSD(T) 9.9% on 18. CCSD(T)'s leaves out 2 cases with a free Cu atom or opposed spins, withheld by a rule made after this check showed that such values can be far off.", "check_of_the_search": "Of 139 random reactions that were searched again, with 2.5 times the effort and other random starts, 0 of 263 species and 2 of 32 saddles came out over 4 kJ/mol lower. The largest fall in a barrier was 41 kJ/mol (13%). The reaction enthalpies moved by a mean of 0.1 kJ/mol (0.04%). That leaves out 1 whose repeat hadn't ended.", "doubts": ["Some of these results are doubtful; see the notes after them."], "products_less_reactants": {"enthalpy_at_298_K_kJ_per_mol": {"ωB97M-V": 133.2, "PBE0-D3(BJ)": 156.9, "r²SCAN-D4": 197.1, "ωB97M(2)": 262.1}, "agreement": "The 4 values agree on its sign. They span 129 kJ/mol, or 97% of ωB97M-V's.", "no_value": {"CCSD(T)": "A species has opposed spins, which this run wasn't set up to hold."}, "its_parts_kJ_per_mol": {"ωB97M-V electronic energy": 141.5, "spin–orbit shift": 0.0, "PBE0-D3(BJ) zero-point energy": -8.7, "heating to 298 K": 0.5}, "PBE0-D3(BJ)_entropy_at_298_K_J_per_mol_K": 151, "ωB97M-V_Gibbs_energy_at_1_bar_kJ_per_mol": {"298 K": 88, "500 K": 55, "700 K": 22}, "D3(BJ)_dispersion's_part_of_PBE0's_value_kJ_per_mol": 8.7}, "the_broken_bond_in_PBE0-D3(BJ)": {"ligand": "CNMe", "distances_Å": {"Co–C": 1.855}, "bond_order": 0.52, "relaxed_force_constant_N_per_m": 191, "ligand's_intrinsic_charge_e": -0.02, "ligand's_Bader_charge_e": 0.01, "electronic_energy_to_part_the_unrelaxed_fragments_kJ_per_mol": 179, "their_relaxation_afterwards_kJ_per_mol": {"the rest": -15, "the ligand": 0}}, "ceilings_on_the_rate": {"method": "A rough ceiling, as no path was searched: the equilibrium constant, times the rate at which the two products would rejoin if every collision of hard spheres 5 Å across did so, and at most kT/h. A barrier to rejoining, a change of spin or the need to line up makes the real rate lower, perhaps by powers of ten. It's the forward rate alone, in the high-pressure limit, so a small molecule at a reactor's pressure can be far slower, and a surface far faster. The rates aren't checked against measurements, and an error of 10 kJ/mol changes one 8-fold at 300 °C. The methods share their entropies, whose error can be tenfold too, and isn't in the spread.", "200 °C": {"log10_of_the_rate_per_s": {"ωB97M-V": 3.2, "PBE0-D3(BJ)": 0.6, "r²SCAN-D4": -3.8, "ωB97M(2)": -11.0}, "spread_across_methods_in_powers_of_ten": 14.2, "in_ωB97M-V": {"set_by": "the products' parting", "ΔH_kJ_per_mol": 131, "log10_of_the_prefactor_of_exp(−ΔH/RT)_per_s": 17.7}}, "300 °C": {"log10_of_the_rate_per_s": {"ωB97M-V": 5.8, "PBE0-D3(BJ)": 3.7, "r²SCAN-D4": 0.0, "ωB97M(2)": -5.9}, "spread_across_methods_in_powers_of_ten": 11.7, "in_ωB97M-V": {"set_by": "the products' parting", "ΔH_kJ_per_mol": 130, "log10_of_the_prefactor_of_exp(−ΔH/RT)_per_s": 17.7}}, "400 °C": {"log10_of_the_rate_per_s": {"ωB97M-V": 7.7, "PBE0-D3(BJ)": 5.8, "r²SCAN-D4": 2.7, "ωB97M(2)": -2.3}, "spread_across_methods_in_powers_of_ten": 10.0, "in_ωB97M-V": {"set_by": "the products' parting", "ΔH_kJ_per_mol": 129, "log10_of_the_prefactor_of_exp(−ΔH/RT)_per_s": 17.7}}}, "species": [{"species": "Co(CO)2(NO)(CNMe)", "name": "dicarbonyl(methyl isocyanide)(nitrosyl)cobalt", "formula": "C4H3CoN2O3", "spin": "singlet", "⟨S²⟩_in_ωB97M-V": 0.621, "starts_relaxed": {"by the learned potential": 32, "by DFT, until clearly higher": 1}, "in_PBE0-D3(BJ)": {"bonds_to_the_centre": [{"ligand": "CO", "count": 2, "distances_Å": {"Co–C": 1.794}, "bond_order": 0.7, "relaxed_force_constant_N_per_m": 237, "ligand's_intrinsic_charge_e": -0.19}, {"ligand": "NO", "count": 1, "distances_Å": {"Co–N": 1.655}, "bond_order": 1.0, "relaxed_force_constant_N_per_m": 313, "ligand's_intrinsic_charge_e": -0.32}, {"ligand": "CNMe", "count": 1, "distances_Å": {"Co–C": 1.855}, "bond_order": 0.52, "relaxed_force_constant_N_per_m": 191, "ligand's_intrinsic_charge_e": -0.02}], "angles_degrees": {"C–Co–C": [102], "C–Co–N": [115, 117]}, "centre's_charge_e": {"intrinsic": 0.72, "Bader": 0.72}, "centre's_intrinsic_spin_population": 0.91, "dipole_moment_D": 5.73, "highest_filled_level_eV": -6.23, "orbital_gap_eV": 4.98, "zero_point_energy_kJ_per_mol": 188.8, "entropy_at_298_K_J_per_mol_K": 465, "strongest_harmonic_infrared_bands_[cm⁻¹,km/mol]": [[584, 82], [1897, 1326], [2107, 1075], [2144, 734], [2293, 738]], "atoms_Å": "Co 0.000 0.000 0.000; C -1.650 0.630 0.316; O -2.692 1.047 0.500; C 0.794 0.226 1.593; O 1.310 0.387 2.594; N 0.794 0.577 -1.333; O 1.350 0.993 -2.258; C -0.299 -1.831 -0.015; N -0.464 -2.979 -0.069; C -0.654 -4.370 -0.158; H -1.692 -4.619 0.061; H -0.411 -4.711 -1.165; H -0.006 -4.880 0.556"}}, {"species": "Co(CO)2(NO)", "name": "dicarbonyl(nitrosyl)cobalt", "formula": "C2CoNO3", "spin": "singlet", "⟨S²⟩_in_ωB97M-V": 1.048, "starts_relaxed": {"by the learned potential": 16, "by DFT, until clearly higher": 6}, "in_PBE0-D3(BJ)": {"bonds_to_the_centre": [{"ligand": "CO", "count": 2, "distances_Å": {"Co–C": 1.808}, "bond_order": 0.74, "relaxed_force_constant_N_per_m": 226, "ligand's_intrinsic_charge_e": -0.16}, {"ligand": "NO", "count": 1, "distances_Å": {"Co–N": 1.682}, "bond_order": 0.94, "relaxed_force_constant_N_per_m": 304, "ligand's_intrinsic_charge_e": -0.35}], "angles_degrees": {"C–Co–C": [108], "C–Co–N": [121]}, "centre's_charge_e": {"intrinsic": 0.67, "Bader": 0.75}, "centre's_intrinsic_spin_population": 1.34, "dipole_moment_D": 1.57, "highest_filled_level_eV": -6.55, "orbital_gap_eV": 3.68, "zero_point_energy_kJ_per_mol": 61.1, "entropy_at_298_K_J_per_mol_K": 370, "strongest_harmonic_infrared_bands_[cm⁻¹,km/mol]": [[396, 42], [469, 74], [1877, 1024], [2114, 1407], [2177, 461]], "atoms_Å": "Co 0.000 0.000 0.000; C -0.309 1.130 -1.377; O -0.464 1.918 -2.178; C 1.664 -0.680 -0.195; O 2.744 -1.023 -0.256; N -0.623 0.320 1.529; O -0.992 0.613 2.592"}}, {"species": "CNMe", "name": "methyl isocyanide", "formula": "C2H3N", "smiles": "[C-]#[N+]C", "spin": "singlet"}], "notes_on_the_results": {"doubts": ["Without the double hybrid the functionals' values of the reaction energy still span 64 kJ/mol, and no CCSD(T) decides between them.", "The reaction energy by ωB97M(2) lies 65 kJ/mol outside the range of ωB97M-V, PBE0-D3(BJ) and r²SCAN-D4. Either side may be wrong, as where one determinant describes a species badly.", "In ωB97M-V, Co(CO)2(NO)(CNMe) is a mixture of spins (⟨S²⟩ is 0.62, against 0.00 for a pure singlet), and its energy isn't corrected for that.", "The DFT code warned of Co(CO)2(NO)(CNMe) in r²SCAN-D4 (changed spin), so that method's value is less sure.", "In ωB97M-V, Co(CO)2(NO) is a mixture of spins (⟨S²⟩ is 1.05, against 0.00 for a pure singlet), and its energy isn't corrected for that.", "The DFT code warned of Co(CO)2(NO) in r²SCAN-D4 (changed spin), so that method's value is less sure."]}, "run_times": ["search over shapes, conformers and spins, with the learned potential OrbMol-v2, 3 runs (6 to 13 atoms): 15 to 114 s each on 4 vCPUs (AMD EPYC).", "PBE0-D3(BJ) relaxations and vibrations, in the DFT code (13 atoms): 660 s on 8 vCPUs (Intel Xeon).", "single points in four functionals, with PBE0's charges and bond orders, in the DFT code (13 atoms): 303 s on 8 vCPUs (AMD EPYC).", "PBE0-D3(BJ) relaxations and vibrations, in the DFT code, 2 runs (6 to 7 atoms): 20 to 2,019 s each on 4 vCPUs (AMD EPYC).", "single points in four functionals, with PBE0's charges and bond orders, in the DFT code, 2 runs (6 to 7 atoms): 32 to 264 s each on 4 vCPUs (AMD EPYC).", "CCSD(T) in a triple-zeta basis, and MP2 in a quadruple-zeta one, in the DFT code, 2 runs (13 atoms): 1,575 to 1,757 s each on 16 vCPUs (AMD EPYC).", "CCSD(T) in a triple-zeta basis, and MP2 in a quadruple-zeta one, in the DFT code, 2 runs (7 atoms): 243 to 324 s each on 8 vCPUs (AMD EPYC).", "CCSD(T) in a triple-zeta basis, and MP2 in a quadruple-zeta one, in the DFT code (6 atoms): 10 s on 4 vCPUs (AMD EPYC).", "PBE0-D3(BJ) single points of the two unrelaxed fragments, in the DFT code (7 atoms): 56 s on 4 vCPUs (AMD EPYC)."]}